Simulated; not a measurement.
{"formula": "BaIr2P2", "space_group": "C2/c", "property": "optical response and colour of a metal", "method": {"name": "r²SCAN", "program": "dft", "known_error": "In our tests on 21 metals, its reflectance near 633 nm missed the measured one by 4 percentage points in the median, but by 19 to 28 in copper, TiN and AuAl₂, and in an earlier test by 38 in VN."}, "notes": ["The spectrum is that of independent particles, without local fields or spin–orbit coupling. The free electrons' damping isn't calculated, but taken as 0.1 eV. The transitions between bands are smeared by 0.1 eV, and their lifetimes, which would smooth peaks and dips, are left out.", "A reflectance is a flat surface's at normal incidence, and the colour is that of its mirror reflection in daylight. They and ε are means over polarisations. The film is free-standing and has that mean ε, and the sunlight is AM1.5G. The sphere is far smaller than the wavelength, and a value for a range is a mean over photon energy.", "The lowest plasmon is taken as the first energy at which ε₁ rises through zero with an ε₂ under 2, or under 5 if that zero is sharp. The strongest peak of energy loss can lie far higher. Over 8 eV ε₁ often grazes zero, so the plasmon can be many eV wide, and another zero could have counted. Its energy hasn't been tested against measurement."], "structure": {"cell": {"a": 10.549, "b": 6.792, "c": 7.548, "beta": 132.32}, "sites": [["Ba", "4e", 0, 0.1119, 0.25], ["Ir", "8f", 0.1166, 0.3946, 0.7124], ["P", "8f", 0.1833, 0.3563, 0.0819]], "relaxed_in": "r²SCAN", "starting_structure": "a calculated one from the Alexandria database"}, "values": {"unscreened_plasma_energy_of_free_electrons_eV": 2.37, "least_unscreened_plasma_energy_over_polarisations_eV": 1.96, "polarisation_of_plasmon_and_onset": "in the direction in which the crystal conducts best", "lowest_plasmon_eV": 15.21, "interband_onset_eV": null, "reflectance_percent": {"450 nm": 38, "550 nm": 41, "633 nm": 48, "650 nm": 48}, "permittivity_at_633_nm": {"ε1": 2.9, "ε2": 16}, "interband_ε2": {"0.5 eV": 26, "0.75 eV": 23, "1 eV": 16, "1.25 eV": 17, "1.5 eV": 21, "2 eV": 15, "3 eV": 11, "5 eV": 7.2}, "colour_CIELAB": {"L*": 71, "a*": 4, "b*": 5, "C*": 6}, "sunlight_absorbed_by_an_opaque_piece_percent": 54, "daylight_through_a_10_nm_film_percent": 34, "width_of_hyperbolic_range_eV": 0.0, "absorption_of_a_small_sphere_in_water_um2_per_um3": {"400 to 700 nm": 16, "700 to 1350 nm": 5.1}, "mean_interband_ε2_from_800_to_2500_nm": 20}, "ground_state": {"method": "r²SCAN", "program": "dft", "energy_above_hull_meV_per_atom": 0, "magnetic_order": "none"}, "notes_on_the_results": {"notes": ["The free electrons' plasma energy is 2.37 eV (2.9 along b, 2.1 nearly perpendicular to the bc plane and 2.0 at 10° from c). The plasmon is given for light polarised in the direction in which the crystal conducts best. That polarisation's ε₁ first rises through zero at 0.47 eV, but with an ε₂ of 37 that is too damped to count as a plasmon. The lowest zero that is sharp, or has little loss, is the plasmon at 15.21 eV.", "Up to 8 eV, the mean ε₂ of the transitions between bands has local peaks of 28 at 0.6 eV and 21 at 1.6 eV. For light polarised in the direction in which the crystal conducts best, the ε₂ of the transitions between bands is already over 1 at 0.3 eV, the lowest energy that is looked at, so no onset is given. A clear window, in which it stays under 1 just above the plasmon, is looked for only where the plasmon lies under 5 eV.", "At 633 nm, by axis, ε is −0.12 + 15i along b, 3.0 + 17i at 8° from c and 5.8 + 16i nearly perpendicular to the bc plane. Depending on the polarisation, the reflectance runs from 45 to 50%, a contrast of 5 points.", "The absorption of a small sphere of it in water has no strong, clear peak between 0.5 and 5 eV, but rises to 41 μm² per μm³ by 5 eV. The sphere's plasmon needs ε₁ near −3.5 and a small ε₂.", "From 0.61 eV to 0.94 eV, ε₁ is negative for one polarisation and positive for another, and that is the widest of several such stretches. But to count as hyperbolic it has to be larger in size than ε₂ in both, and no such range is 0.05 eV wide. Within that stretch it comes nearest at 0.84 eV, where ε is −5.1 + 23i along b and 15 + 13i at 66° from c."]}, "run_times": {"this_property": ["r²SCAN single point with independent-particle optics (10 atoms, 320 k-points, 160-point k-mesh for the optics, 143 bands, k·p interpolation between the k-points): 44 s on 16 vCPUs (AMD EPYC)."]}}